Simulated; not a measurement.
{"formula": "LiB5O7(OH)2", "space_group": "P2_1/c", "property": "relaxed structure and formation energy", "method": {"name": "r²SCAN", "program": "dft", "known_error": "On oxides and halides in our tests, it missed measured formation enthalpies by 0.07 eV per atom and volumes by 1% on average. Its competing phases and elements may have used any of our builds. Put on one zero, their energies agreed within 0.13 meV per atom in nine of ten, but about one magnetic run in fifty ended in another state."}, "notes": ["A learned potential took the relaxation's first steps, and DFT finished it. No distortion of lower symmetry was looked for, except any that an order of spins or orbitals brings, so the crystal may be unstable against one.", "The hull is built from a list of measured and predicted phases of these elements, in the same method. Most of those were relaxed by a learned potential and then loosely by DFT, which in a few left the potential's cell as it was.", "A label such as H1 counts that element's sites, in the structure's order.", "The formation energy is relative to bcc Li, H₂ molecules, α-rhombohedral B and O₂ molecules.", "Our list of phases has no other structure of this formula, so none was compared.", "The gap in r²SCAN is typically 20 to 30% too narrow, by our tests."], "structure": {"cell": {"a": 5.507, "b": 9.065, "c": 13.578, "beta": 91.92}, "sites": [["Li", "4e", 0.0255, 0.0913, 0.1977], ["H", "4e", 0.1598, 0.7403, 0.9225], ["H", "4e", 0.3802, -0.003, 0.0819], ["B", "4e", 0.0153, 0.1674, 0.3991], ["B", "4e", 0.2204, 0.1394, 0.9905], ["B", "4e", 0.265, 0.0379, 0.657], ["B", "4e", 0.3157, 0.1761, 0.8144], ["B", "4e", 0.4015, 0.7011, 0.8192], ["O", "4e", 0.0397, 0.2443, 0.9822], ["O", "4e", 0.149, 0.1948, 0.3192], ["O", "4e", 0.1479, 0.5565, 0.0935], ["O", "4e", 0.1948, 0.0616, 0.7511], ["O", "4e", 0.2003, 0.7328, 0.3553], ["O", "4e", 0.2419, 0.0665, 0.0791], ["O", "4e", 0.3622, 0.1109, 0.9133], ["O", "4e", 0.459, 0.112, 0.6194], ["O", "4e", 0.4565, 0.7237, 0.7242]], "relaxed_in": "r²SCAN", "before_relaxation": {"source": "a measured one from the Crystallography Open Database", "space_group": "P2_1/c", "cell": {"a": 5.543, "b": 9.077, "c": 13.576, "beta": 91.47}, "sites": [["Li", "4e", 0.0222, 0.0965, 0.1962], ["H", "4e", 0.167, 0.736, 0.913], ["H", "4e", 0.372, 0.006, 0.076], ["B", "4e", 0.0157, 0.1698, 0.3986], ["B", "4e", 0.2204, 0.1396, 0.9903], ["B", "4e", 0.2656, 0.0337, 0.6575], ["B", "4e", 0.3132, 0.1733, 0.8139], ["B", "4e", 0.4042, 0.6966, 0.8195], ["O", "4e", 0.0418, 0.2446, 0.9825], ["O", "4e", 0.1461, 0.1982, 0.3185], ["O", "4e", 0.1497, 0.5604, 0.094], ["O", "4e", 0.1943, 0.0582, 0.7513], ["O", "4e", 0.204, 0.7378, 0.356], ["O", "4e", 0.241, 0.0678, 0.0793], ["O", "4e", 0.3606, 0.1095, 0.9129], ["O", "4e", 0.4602, 0.1059, 0.62], ["O", "4e", 0.4602, 0.7217, 0.7251]]}}, "values": {"formation_energy_eV_per_atom": -2.326, "energy_above_hull_meV_per_atom": 0, "cohesive_energy_eV_per_atom": 6.02, "band_gap_eV": 6.78, "gap_is_direct": false, "least_direct_gap_eV": 6.79, "density_g_per_cm3": 2.03, "volume_Å3_per_atom": 9.96, "magnetic_order": "none", "dimensions_of_bonding": 3, "is_polar": false, "nearest_neighbours_Å": {"H–O": 0.98, "B–O": 1.35, "Li–O": 1.91}, "neighbours": {"Li": "4 O at 1.91 to 2.05 Å [LiO₄, with angles of 100 to 125°]", "H1 and H2": "1 O at 0.98 to 0.99 Å, facing 1 O at 1.72 to 1.73 Å (O–H···O 148 to 175°)", "B1, B2, B3 and B5": "3 O at 1.35 to 1.39 Å", "B4": "4 O (1 at 1.44, 1 at 1.48 and 2 at 1.49 Å)", "O1, O3, O7, O8 and O9": "2 B at 1.35 to 1.48 Å (119 to 136° apart)", "O2 and O4": "2 B at 1.35 to 1.49 Å (121 to 122° apart) and 1 Li at 1.98 to 2.00 Å", "O5 and O6": "1 H at 0.98 to 0.99 Å, 1 B at 1.37 Å and 1 Li at 1.91 to 2.05 Å"}, "lowest_mixture_of_other_formulas": [{"formula": "LiB3O5", "space_group": "Pna2_1", "share_of_atoms": 0.529, "formation_energy_eV_per_atom": -2.587, "structure_is_from": "the Materials Project"}, {"formula": "HBO2", "space_group": "P2_1/c", "share_of_atoms": 0.471, "formation_energy_eV_per_atom": -2.009, "structure_is_from": "the Materials Project"}], "energy_above_that_mixture_meV_per_atom": -11}, "measured": ["Measured at an unlisted temperature: a = 5.543 Å, b = 9.077 Å, c = 13.576 Å and β = 91.47° (Cárdenas et al., Acta Crystallographica C, 1993; COD 2001750). The relaxed volume is 0.8% smaller. In the measured cell, the relaxed fractional coordinates put every atom but H within 0.06 Å of its measured place, and every H within 0.15 Å. A measured place of H is often rough, above all where it was found with X-rays, which hardly see H and put it too near the atom that it is bonded to.", "Measured: volume 10.04 Å³/atom (diffraction)."], "notes_on_the_results": {"notes": ["Through its 4 O, Li shares corners with 6 B. Through their 3 O, B1 and B3 each share corners with 1 Li and 3 B (B–O–B 119 to 136°). Through their 3 O, B2 and B5 each share corners with 1 Li and 2 B (B–O–B 119 to 123°). Through its 4 O, B4 shares corners with 2 Li and 4 B (B–O–B 121 to 123°).", "The relaxed crystal is itself among the listed phases, one from the Materials Project, and the Materials Project or the COD lists a sample in its space group.", "No moments survive from a start with parallel spins.", "The band gap is indirect, from a point near k = (0.19, 0, −0.26) to Γ. At their nearest, the two edges' k-points lie 0.24 Å⁻¹ apart. The least direct gap lies at Γ. Here k is in the reciprocal axes of the conventional cell."]}, "run_times": {"relaxation_and_ground_state": ["The learned potential PET-MAD, first guess at the structure, which DFT may not use (68 atoms): 16 s on 4 vCPUs (Intel Xeon).", "r²SCAN single point, 2 runs (68 atoms): 19 s (60 k-points) and 21 s (16 k-points, spin-polarised) on 16 vCPUs (AMD EPYC).", "r²SCAN relaxation (68 atoms, 16 k-points, 6 steps): 16 s on 16 vCPUs (AMD EPYC).", "r²SCAN single point with band energies, 2 runs (68 atoms, 16 k-points): 13 s (bands at 15 k-points) and 27 s (bands at 63 k-points) on 16 vCPUs (AMD EPYC).", "Together these used 27 vCPU-minutes."]}}